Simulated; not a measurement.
{"material": "amorphous SiO₂/largely crystalline HfO₂ with an oxide layer of 75% Ce and 25% Sc", "family": "dipole layers between amorphous silica and largely crystalline hafnia", "design": {"dopant": "Ce", "codopant": "Sc", "share": 25}, "added_cations_1e14_per_cm2": {"Ce": 5.44, "Sc": 1.81}, "method": "Learned potentials made this structure. NEP89 quenched the two films, and PET-MAD relaxed them, and then, with every mass set to 25 u, melted the middle of the stack at 5000 K, held it at 3200 K for 4.5 ps, cooled it to 1400 K in 9 ps and then to 100 K, and relaxed it. r²SCAN at 500 eV (PAW, Γ point, dipole correction) then relaxed it for up to 12 steps, towards 0.12 eV/Å. Atoms tagged 0 stayed where the potentials put them, and those tagged 2 moved as one body. The undoped stacks' and crystalline oxides' values were calculated beforehand in the DFT code, with the same PAW files. A threshold shift is the vacuum step of a blank, which is the same stack with a layer of HfO₂, less this stack's.", "check_against_measurements": "This method missed its check: for six elements, differences between mean shifts were 0.32 V off, where 0.25 was allowed and predicting no change gives 0.44. That supports a large change's direction, and not its size. The other quantities are unchecked. No measured shift was compared for Ce. Measured with Sc alone, in other stacks: −0.05 V for a whole film of its oxide, with fixed charge taken out (Adachi et al., ECS Transactions 11(4), 157, 2007).", "limits": "There is no silicon channel, gate metal or fixed charge, and the layer was put at the interface by hand. The potentials have no explicit long-range electrostatics. PET-MAD's energies favour large dipoles more than r²SCAN's do, so it probably exaggerates differences between layers. The slab's free faces can set its gap. The melt's height is fixed by an assumed volume for each oxide, which the added thickness mostly repeats.", "note": "This is one small glass. Its step scatters from glass to glass by 0.6 to 1.2 V, depending on the layer, so only the mean of many is a prediction. A state's shares are as the DFT code divides it among the atoms, and another division would give other shares.", "zero_of_the_shifts": "The blank only adds HfO₂ to HfO₂, which should shift nothing, yet its vacuum step lies 0.26 ± 0.05 V from that of the stack with no layer, for an unknown cause. So the zero of these shifts is unsure by about that much, and those from the blank were mostly more negative than the measured ones.", "threshold_shift_of_all_cells_V": {"mean": -0.376, "standard_error": 0.057, "cells": 125, "mean_from_the_stack_with_no_layer": -0.111}, "r2SCAN": {"vacuum_step_hafnia_less_silica_eV": -1.816, "slab_gap_eV": 1.631, "highest_filled_state_shares": {"Si": 0.02, "O": 0.94, "Hf": 0.01, "Ce": 0.03, "Sc": 0.0}, "lowest_empty_state_shares": {"Si": 0.0, "O": 0.04, "Hf": 0.0, "Ce": 0.96, "Sc": 0.0}, "threshold_shift_V": 0.965, "largest_force_left_eV_per_angstrom": 0.086, "dopants": {"Ce": {"effective_coordination_number": 5.42, "oxygen_bond_angstrom": 2.256, "share_of_its_oxygens_on_Si": 0.5, "share_of_its_oxygens_on_Hf": 0.5}, "Sc": {"effective_coordination_number": 4.98, "oxygen_bond_angstrom": 2.066, "share_of_its_oxygens_on_Si": 0.36, "share_of_its_oxygens_on_Hf": 0.64}}, "Si_O_Si_bridges": 40, "oxygens_on_one_Si": 16, "O_O_bonds": 0}, "structure_from_the_learned_potentials": {"cell_angstrom": [10.5, 10.5, 29.0], "elements": "Si O Si O O O O O O Si O O O O Si Si O Si O Si O O O O Si O Si Si O O Si O O Si Si Si O O O Si O Si O O O Si Si Si Si O O O O O O O O O O O Si Si O O Si O O Si O O O O O O O Hf Hf O O Hf O O O Hf O O Hf O Hf O O Hf O Hf O O Hf Hf O O Hf O O Hf O O O O Hf Hf Hf O O O O O Hf O Hf O O O O O O O O Hf Hf O O O Hf Hf Hf O O O O O O Hf Hf O Ce O O O O Sc O O Ce Ce Ce O O O O O Ce O O Ce O Sc O", "tags": "00010100001101010001111001111001111101100101001000011001000111011110001111212111112121212121211111221211212122221112212222211211122122121222122211111111111111111111111", "positions_angstrom": [[9.522, 5.212, 6.324], [1.116, 10.161, 7.534], [8.882, 2.516, 6.317], [4.209, 3.155, 9.095], [2.77, 6.05, 5.491], [8.708, 5.181, 13.039], [8.828, 3.955, 5.54], [6.67, 3.954, 8.89], [2.35, 8.626, 5.609], [1.227, 9.735, 5.945], [0.928, 6.178, 9.334], [3.415, 5.722, 14.313], [7.623, 1.512, 6.05], [4.665, 8.212, 10.094], [9.323, 7.994, 6.264], [3.318, 4.468, 9.081], [2.025, 3.406, 5.229], [4.542, 7.228, 8.774], [2.175, 1.933, 7.28], [4.589, 1.635, 9.205], [8.055, 1.819, 10.028], [0.185, 1.265, 9.134], [3.177, 0.641, 12.78], [5.944, 7.46, 7.956], [6.15, 8.318, 6.576], [4.468, 9.949, 16.415], [4.902, 6.321, 13.863], [0.191, 7.569, 9.201], [3.167, 0.757, 9.208], [8.635, 5.38, 7.692], [1.447, 2.0, 5.822], [5.495, 1.719, 10.57], [6.944, 3.562, 11.658], [10.493, 9.184, 10.933], [8.079, 3.695, 12.805], [3.81, 1.663, 13.878], [1.71, 0.561, 5.102], [5.296, 1.254, 14.396], [1.037, 8.924, 9.686], [3.375, 7.465, 6.06], [9.518, 6.581, 5.481], [10.5, 2.294, 13.393], [7.717, 8.217, 6.156], [4.24, 5.767, 9.402], [3.365, 7.484, 7.685], [2.111, 4.739, 6.205], [2.301, 9.774, 12.917], [8.258, 4.146, 8.667], [6.875, 0.624, 7.216], [3.033, 4.495, 7.501], [9.944, 7.774, 7.77], [9.902, 0.972, 14.072], [3.99, 3.277, 13.601], [5.924, 9.937, 6.668], [8.842, 2.826, 7.915], [0.785, 9.708, 12.252], [4.935, 7.755, 5.604], [0.576, 4.932, 6.704], [10.242, 9.147, 5.575], [3.108, 8.596, 12.184], [9.047, 0.741, 9.313], [6.739, 2.762, 10.254], [5.98, 1.523, 8.208], [0.052, 3.344, 14.749], [4.646, 8.233, 11.735], [9.122, 4.41, 10.012], [9.858, 7.649, 10.724], [1.67, 0.915, 8.432], [10.326, 1.927, 5.945], [8.086, 10.448, 8.061], [2.154, 4.17, 10.169], [6.06, 5.297, 14.211], [8.114, 0.246, 16.213], [2.806, 3.925, 18.656], [1.342, 4.654, 23.894], [3.171, 2.27, 19.714], [8.348, 6.098, 22.364], [9.682, 9.06, 17.813], [6.586, 6.055, 18.318], [9.939, 2.395, 19.781], [0.505, 0.654, 16.381], [3.193, 6.498, 18.01], [6.59, 2.263, 21.888], [2.434, 0.252, 16.396], [1.336, 2.21, 23.831], [0.972, 5.342, 13.228], [3.091, 3.506, 23.47], [9.398, 1.501, 18.113], [6.592, 3.513, 23.474], [5.166, 4.065, 16.722], [4.845, 9.904, 23.89], [4.755, 5.051, 18.353], [10.089, 7.506, 21.873], [2.962, 7.674, 19.799], [1.446, 6.182, 20.14], [1.346, 8.785, 19.834], [1.35, 5.271, 18.202], [5.009, 10.309, 18.305], [6.595, 10.233, 22.077], [8.348, 9.91, 23.888], [10.068, 7.882, 19.615], [3.095, 4.977, 22.078], [1.308, 1.592, 20.172], [8.234, 10.27, 18.433], [10.092, 10.232, 22.067], [4.852, 7.664, 14.828], [3.09, 2.256, 21.882], [3.228, 0.984, 18.151], [4.846, 0.847, 22.368], [10.095, 8.759, 23.456], [1.343, 0.844, 22.356], [10.084, 2.26, 21.877], [8.38, 6.398, 20.184], [2.137, 9.538, 14.53], [5.035, 3.562, 19.684], [8.344, 2.218, 23.84], [4.846, 6.095, 22.367], [7.629, 3.028, 14.24], [3.097, 8.758, 23.46], [6.606, 7.511, 21.882], [3.099, 7.504, 21.878], [3.097, 10.229, 22.07], [4.839, 4.656, 23.898], [8.316, 8.891, 19.977], [2.016, 8.817, 17.024], [1.345, 7.462, 23.826], [8.117, 3.596, 19.642], [6.592, 7.582, 19.687], [2.129, 4.084, 14.282], [8.355, 7.467, 23.839], [6.594, 4.983, 22.085], [8.037, 8.572, 14.71], [8.343, 0.851, 22.362], [1.344, 6.09, 22.36], [6.597, 2.349, 19.84], [4.838, 2.213, 23.844], [10.489, 3.948, 18.72], [4.85, 7.463, 23.837], [8.344, 4.661, 23.895], [10.094, 4.977, 22.074], [4.611, 8.826, 19.598], [6.6, 8.76, 23.466], [10.091, 3.507, 23.466], [1.346, 9.904, 23.881], [0.381, 4.904, 11.063], [4.835, 1.039, 20.231], [10.157, 6.48, 18.129], [5.658, 9.21, 12.561], [4.818, 6.346, 20.226], [5.711, 3.518, 14.903], [6.623, 9.001, 18.106], [4.906, 6.723, 12.294], [6.184, 9.553, 14.662], [9.722, 5.656, 14.892], [9.105, 2.2, 16.076], [8.303, 1.039, 20.273], [0.322, 7.461, 15.129], [8.749, 4.484, 16.502], [9.285, 10.162, 10.51], [1.502, 5.156, 16.106], [2.596, 7.417, 15.714], [9.437, 2.879, 12.297], [1.443, 2.698, 12.822], [9.886, 9.449, 15.52], [6.532, 1.163, 18.222], [8.549, 5.191, 18.471], [2.751, 1.838, 15.146]]}, "structure_after_r2SCAN": {"cell_angstrom": [10.5, 10.5, 29.0], "elements": "Si O Si O O O O O O Si O O O O Si Si O Si O Si O O O O Si O Si Si O O Si O O Si Si Si O O O Si O Si O O O Si Si Si Si O O O O O O O O O O O Si Si O O Si O O Si O O O O O O O Hf Hf O O Hf O O O Hf O O Hf O Hf O O Hf O Hf O O Hf Hf O O Hf O O Hf O O O O Hf Hf Hf O O O O O Hf O Hf O O O O O O O O Hf Hf O O O Hf Hf Hf O O O O O O Hf Hf O Ce O O O O Sc O O Ce Ce Ce O O O O O Ce O O Ce O Sc O", "tags": "00010100001101010001111001111001111101100101001000011001000111011110001111212111112121212121211111221211212122221112212222211211122122121222122211111111111111111111111", "positions_angstrom": [[9.522, 5.212, 6.324], [1.116, 10.161, 7.534], [8.882, 2.516, 6.317], [4.258, 3.132, 9.024], [2.77, 6.05, 5.491], [8.487, 5.129, 13.083], [8.828, 3.955, 5.54], [6.67, 3.954, 8.89], [2.35, 8.626, 5.609], [1.227, 9.735, 5.945], [0.944, 6.144, 9.326], [3.277, 5.537, 14.158], [7.623, 1.512, 6.05], [4.589, 8.227, 10.06], [9.323, 7.994, 6.264], [3.384, 4.454, 9.058], [2.025, 3.406, 5.229], [4.542, 7.228, 8.774], [2.175, 1.933, 7.28], [4.576, 1.604, 9.187], [8.019, 1.819, 10.009], [0.176, 1.259, 9.145], [2.936, 0.43, 12.572], [5.944, 7.46, 7.956], [6.15, 8.318, 6.576], [4.326, 9.889, 16.009], [4.772, 6.127, 13.729], [0.162, 7.504, 9.185], [3.157, 0.738, 9.203], [8.635, 5.38, 7.692], [1.447, 2.0, 5.822], [5.456, 1.667, 10.556], [6.791, 3.603, 11.554], [10.341, 9.093, 10.878], [7.902, 3.663, 12.708], [3.613, 1.494, 13.606], [1.71, 0.561, 5.102], [5.103, 1.115, 14.105], [0.969, 8.874, 9.709], [3.375, 7.465, 6.06], [9.518, 6.581, 5.481], [10.31, 2.2, 13.169], [7.717, 8.217, 6.156], [4.295, 5.754, 9.385], [3.365, 7.484, 7.685], [2.111, 4.739, 6.205], [2.132, 9.539, 12.801], [8.258, 4.146, 8.667], [6.875, 0.624, 7.216], [3.033, 4.495, 7.501], [9.944, 7.774, 7.77], [9.674, 0.856, 13.762], [3.778, 3.103, 13.326], [5.924, 9.937, 6.668], [8.842, 2.826, 7.915], [0.571, 9.442, 12.291], [4.935, 7.755, 5.604], [0.576, 4.932, 6.704], [10.242, 9.147, 5.575], [2.932, 8.344, 12.102], [9.023, 0.749, 9.3], [6.674, 2.74, 10.179], [5.98, 1.523, 8.208], [-0.096, 3.16, 14.568], [4.505, 8.106, 11.675], [9.085, 4.424, 10.011], [9.701, 7.592, 10.604], [1.67, 0.915, 8.432], [10.326, 1.927, 5.945], [8.086, 10.448, 8.061], [2.252, 4.127, 10.164], [5.896, 5.066, 14.045], [7.793, 0.005, 15.794], [2.483, 3.679, 18.355], [0.99, 4.392, 23.501], [2.854, 2.026, 19.379], [7.995, 5.837, 21.971], [9.388, 8.796, 17.442], [6.249, 5.784, 17.951], [9.616, 2.087, 19.4], [0.283, 0.372, 16.071], [2.884, 6.207, 17.679], [6.238, 2.002, 21.495], [2.199, 0.076, 16.113], [0.983, 1.949, 23.438], [0.811, 5.223, 13.122], [2.739, 3.245, 23.077], [9.094, 1.177, 17.737], [6.24, 3.252, 23.081], [4.841, 3.746, 16.44], [4.493, 9.643, 23.497], [4.422, 4.768, 18.059], [9.737, 7.244, 21.48], [2.605, 7.516, 19.366], [1.088, 5.977, 19.744], [0.951, 8.551, 19.522], [1.022, 4.995, 17.922], [4.684, 10.05, 17.987], [6.243, 9.971, 21.684], [7.996, 9.649, 23.495], [9.716, 7.606, 19.222], [2.743, 4.716, 21.685], [0.98, 1.308, 19.781], [7.909, 9.967, 18.042], [9.74, 9.971, 21.674], [4.718, 7.446, 14.722], [2.738, 1.994, 21.489], [2.99, 0.823, 17.798], [4.493, 0.586, 21.975], [9.743, 8.498, 23.063], [0.991, 0.583, 21.962], [9.732, 1.998, 21.484], [8.055, 6.128, 19.8], [2.022, 9.306, 14.413], [4.713, 3.28, 19.363], [7.991, 1.956, 23.447], [4.493, 5.834, 21.974], [7.442, 2.814, 14.037], [2.744, 8.497, 23.067], [6.253, 7.25, 21.489], [2.747, 7.243, 21.485], [2.745, 9.967, 21.677], [4.487, 4.395, 23.505], [7.955, 8.614, 19.584], [2.283, 8.657, 17.083], [0.992, 7.201, 23.433], [7.79, 3.295, 19.237], [6.231, 7.316, 19.303], [1.964, 3.909, 14.097], [8.003, 7.206, 23.446], [6.242, 4.722, 21.692], [7.941, 8.229, 14.476], [7.991, 0.59, 21.969], [0.992, 5.829, 21.967], [6.273, 2.059, 19.461], [4.486, 1.952, 23.451], [10.178, 3.638, 18.349], [4.498, 7.202, 23.444], [7.992, 4.4, 23.502], [9.742, 4.716, 21.681], [4.343, 8.558, 19.301], [6.248, 8.499, 23.073], [9.738, 3.246, 23.073], [0.994, 9.643, 23.488], [0.417, 4.751, 10.96], [4.514, 0.757, 19.852], [9.812, 6.189, 17.691], [5.446, 9.115, 12.518], [4.475, 6.077, 19.839], [5.493, 3.262, 14.648], [6.274, 8.726, 17.678], [4.812, 6.591, 12.178], [5.999, 9.418, 14.58], [9.596, 5.549, 14.824], [8.856, 2.016, 15.774], [7.965, 0.752, 19.88], [0.271, 7.341, 15.051], [8.453, 4.194, 16.205], [9.22, 10.173, 10.513], [1.289, 4.954, 15.857], [2.482, 7.213, 15.569], [9.265, 2.908, 12.158], [1.248, 2.588, 12.566], [9.636, 9.26, 15.076], [6.217, 0.872, 17.846], [8.189, 4.915, 18.133], [2.556, 1.664, 14.882]]}, "run_times": ["melt and quench of 2 cells with the learned potential PET-MAD, 64 runs (167 atoms): 2,553 to 7,236 s each on 4 vCPUs (AMD EPYC, Intel Xeon).", "r²SCAN relaxation, 128 runs (167 atoms): 514 to 8,829 s each on 16 vCPUs (AMD EPYC, Intel Xeon).", "HSE06 single point, 4 runs (167 atoms): 463 to 1,348 s each on 16 vCPUs (AMD EPYC, Intel Xeon)."]}